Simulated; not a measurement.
{"formula": "SrYAgSe3", "space_group": "P2_1/m", "property": "Bader charges", "method": {"name": "r²SCAN+rVV10, with Bader's analysis of the density", "program": "our DFT code", "known_error": "In our tests on over 100 crystals, our DFT code's and VASP's mean charges of an element differed by 0.01 e in the median, and by about 0.3 e at most, in perchlorates, where our DFT code's match a calculation with all the electrons."}, "notes": ["Sites are numbered by element in the order of the structure's list, and are given only where an element's atoms differ by 0.05 e or more.", "A Bader charge is not an oxidation state: in a salt it's usually smaller, and in an alloy it also counts how the atoms share the space.", "Our own script averages the atoms' charges, and gives any maximum of the density on a bond between two like atoms of a non-metal or metalloid to those atoms.", "The remaining notes are on the crystal's structure and ground state.", "r²SCAN+rVV10 puts Cu's and Ag's filled d levels too high, so such a compound's gap is typically 0.6 to 1.1 eV too narrow, and can close."], "caution": "The crystal's structure or ground state is in some doubt; see the notes after the results.", "structure": {"cell": {"a": 8.379, "b": 4.149, "c": 9.244, "beta": 104.37}, "sites": [["Ag", "2e", 0.0893, 0.25, 0.0845], ["Sr", "2e", 0.2002, 0.25, 0.7439], ["Y", "2e", 0.6772, 0.25, 0.6649], ["Se", "2e", 0.0963, 0.25, 0.3713], ["Se", "2e", 0.5617, 0.25, 0.3439], ["Se", "2e", 0.7388, 0.25, 0.9836]], "relaxed_in": "r²SCAN+rVV10", "starting_structure": "a calculated one from the Open Quantum Materials Database"}, "values": {"mean_charges_e": {"Ag": 0.12, "Sr": 1.53, "Y": 1.96, "Se": -1.2}, "charges_of_unlike_sites_e": {"Se1": -1.25, "Se2": -1.38, "Se3": -0.98}, "mean_basin_volumes_Å3": {"Ag": 19.4, "Sr": 19.5, "Y": 15.0, "Se": 33.9}}, "ground_state": {"method": "r²SCAN+rVV10", "program": "our DFT code", "energy_above_hull_meV_per_atom": 0, "magnetic_order": "none"}, "notes_on_the_results": {"notes": ["The remaining notes are on the crystal's structure and ground state.", "The crystal's relaxation moved far from the starting structure."]}, "run_times": {"this_property": ["Our DFT code, r²SCAN+rVV10 single point with Bader charges (12 atoms, 140 k-points): 14 s on 16 vCPUs (AMD EPYC)."]}}